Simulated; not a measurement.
{"material": "amorphous SiO₂/largely crystalline HfO₂ with an oxide layer of 50% Ta and 50% Y", "family": "dipole layers between amorphous silica and largely crystalline hafnia", "design": {"dopant": "Y", "codopant": "Ta", "share": 50}, "added_cations_1e14_per_cm2": {"Ta": 3.63, "Y": 3.63}, "method": "Learned potentials made this structure. NEP89 quenched the two films, and PET-MAD relaxed them, and then, with every mass set to 25 u, melted the middle of the stack at 5000 K, held it at 3200 K for 4.5 ps, cooled it to 1400 K in 9 ps and then to 100 K, and relaxed it. r²SCAN at 500 eV (PAW, Γ point, dipole correction) then relaxed it for up to 12 steps, towards 0.12 eV/Å. Atoms tagged 0 stayed where the potentials put them, and those tagged 2 moved as one body. The undoped stacks' and crystalline oxides' values were calculated beforehand in the DFT code, with the same PAW files. A threshold shift is the vacuum step of a blank, which is the same stack with a layer of HfO₂, less this stack's.", "check_against_measurements": "This method missed its check: for six elements, differences between mean shifts were 0.32 V off, where 0.25 was allowed and predicting no change gives 0.44. That supports a large change's direction, and not its size. The other quantities are unchecked. Measured with Y alone, in other stacks: −0.14 V for 0.1 nm of its oxide, and −0.22 V for 0.7 nm (Zheng et al., IEEE Transactions on Electron Devices, 2022).", "limits": "There is no silicon channel, gate metal or fixed charge, and the layer was put at the interface by hand. The potentials have no explicit long-range electrostatics. PET-MAD's energies favour large dipoles more than r²SCAN's do, so it probably exaggerates differences between layers. The slab's free faces can set its gap. The melt's height is fixed by an assumed volume for each oxide, which the added thickness mostly repeats.", "note": "This is one small glass. Its step scatters from glass to glass by 0.6 to 1.2 V, depending on the layer, so only the mean of many is a prediction. A state's shares are as the DFT code divides it among the atoms, and another division would give other shares.", "zero_of_the_shifts": "The blank only adds HfO₂ to HfO₂, which should shift nothing, yet its vacuum step lies 0.26 ± 0.05 V from that of the stack with no layer, for an unknown cause. So the zero of these shifts is unsure by about that much, and those from the blank were mostly more negative than the measured ones. This layer's mean shift is negative from the blank and positive from the stack with no layer, so the calculation doesn't show which way it moves a threshold.", "threshold_shift_of_all_cells_V": {"mean": -0.255, "standard_error": 0.076, "cells": 125, "mean_from_the_stack_with_no_layer": 0.014}, "r2SCAN": {"vacuum_step_hafnia_less_silica_eV": -0.703, "slab_gap_eV": 3.911, "highest_filled_state_shares": {"O": 0.96, "Si": 0.0, "Hf": 0.04, "Y": 0.0, "Ta": 0.0}, "lowest_empty_state_shares": {"O": 0.37, "Si": 0.0, "Hf": 0.23, "Y": 0.02, "Ta": 0.38}, "threshold_shift_V": -0.817, "largest_force_left_eV_per_angstrom": 0.064, "dopants": {"Ta": {"effective_coordination_number": 4.64, "oxygen_bond_angstrom": 1.912, "share_of_its_oxygens_on_Si": 0.22, "share_of_its_oxygens_on_Hf": 0.61}, "Y": {"effective_coordination_number": 5.3, "oxygen_bond_angstrom": 2.275, "share_of_its_oxygens_on_Si": 0.18, "share_of_its_oxygens_on_Hf": 0.82}}, "Si_O_Si_bridges": 43, "oxygens_on_one_Si": 10, "O_O_bonds": 0}, "structure_from_the_learned_potentials": {"cell_angstrom": [10.5, 10.5, 30.0], "elements": "O Si O Si O O O Si O O Si Si O O Si Si O Si O Si O O O O O O Si O O Si Si O Si O O O O O O O O O Si O Si Si Si Si O O O O O O O O Si Si O O O O Si Si O O Si O O O O Si O O Hf O Hf O O O O O O O Hf Hf O Hf O O O O O O O O O O O Hf O Hf O O O Hf Hf O Hf O Hf O O O O Hf O O O O O Hf Hf Hf O Hf O Hf O O O O O Hf Hf O Hf Hf Hf O Hf O Hf O Y O O O O O Y O O O O O O O Ta Y O Y Ta Ta Ta O O O", "tags": "100110101110011100010110001110011100100000011001011110001000101100111110121121111111111222122111222222212111222122212121222111112221211222211122111111111111111111111111", "positions_angstrom": [[6.282, 2.206, 12.677], [8.084, 5.656, 6.797], [2.458, 1.23, 7.994], [1.833, 1.995, 11.263], [4.065, 6.049, 10.102], [4.621, 7.228, 5.702], [2.376, 2.981, 10.093], [8.967, 0.831, 7.382], [3.865, 8.346, 12.226], [5.84, 8.083, 10.518], [4.336, 5.38, 11.548], [7.81, 8.662, 6.999], [7.625, 8.585, 8.632], [8.547, 6.204, 11.133], [2.57, 7.393, 12.232], [6.616, 9.214, 9.718], [8.011, 5.58, 8.426], [2.859, 3.557, 5.964], [8.404, 7.239, 6.47], [7.868, 5.183, 12.26], [5.014, 1.647, 7.44], [7.576, 5.684, 13.771], [8.94, 3.95, 12.654], [6.356, 9.006, 6.367], [0.539, 3.223, 8.162], [4.599, 8.04, 8.166], [5.933, 2.999, 11.348], [9.542, 4.099, 10.086], [5.517, 6.273, 12.248], [5.016, 5.669, 6.116], [3.93, 6.607, 8.592], [7.329, 10.132, 10.805], [1.222, 7.403, 9.391], [3.067, 5.837, 12.499], [9.648, 1.973, 6.433], [4.716, 5.544, 7.694], [1.451, 0.663, 10.454], [10.43, 6.488, 9.15], [6.643, 5.344, 6.032], [5.637, 10.237, 8.956], [2.336, 6.854, 8.35], [2.965, 3.714, 7.576], [6.07, 1.26, 8.587], [8.668, 1.757, 11.21], [5.442, 7.896, 12.063], [10.417, 3.417, 6.643], [4.815, 8.59, 6.636], [8.547, 0.169, 11.673], [9.85, 0.458, 8.676], [9.855, 9.888, 11.121], [8.327, 0.06, 13.253], [0.448, 2.62, 11.89], [1.671, 7.319, 10.933], [3.967, 4.629, 5.37], [7.546, 1.38, 7.94], [0.984, 8.976, 9.242], [1.689, 10.433, 16.338], [3.644, 0.997, 6.852], [3.87, 9.921, 6.421], [9.304, 4.615, 6.413], [4.504, 3.802, 11.544], [1.226, 3.705, 5.661], [9.106, 5.637, 9.671], [9.497, 3.124, 11.366], [8.76, 9.914, 6.594], [3.258, 1.998, 5.605], [0.257, 10.266, 9.83], [6.424, 8.675, 13.025], [5.918, 2.211, 9.913], [6.922, 4.307, 11.241], [2.583, 1.862, 12.669], [2.073, 2.758, 8.528], [6.442, 6.736, 19.119], [3.226, 9.108, 22.809], [10.203, 2.679, 16.79], [8.454, 2.672, 20.992], [1.473, 7.994, 23.094], [1.627, 7.949, 21.002], [9.567, 8.723, 18.405], [10.061, 2.031, 14.608], [9.17, 5.252, 20.302], [7.872, 10.497, 19.911], [3.272, 8.912, 19.209], [6.735, 4.175, 19.434], [3.366, 7.036, 20.286], [3.305, 3.5, 20.307], [5.049, 7.959, 21.031], [10.224, 0.081, 24.197], [8.472, 4.178, 24.623], [4.971, 4.178, 24.63], [3.841, 6.496, 18.262], [8.475, 1.372, 24.572], [1.476, 9.432, 24.621], [2.102, 5.327, 19.905], [1.383, 2.972, 20.944], [0.458, 3.969, 18.207], [10.223, 9.108, 22.808], [8.472, 9.43, 24.623], [4.973, 6.621, 24.573], [3.225, 5.328, 24.199], [10.22, 1.331, 22.612], [3.226, 0.077, 24.2], [1.47, 6.622, 24.566], [5.341, 0.088, 20.356], [1.469, 1.374, 24.569], [10.02, 7.741, 16.706], [10.09, 3.462, 20.106], [0.843, 6.761, 18.044], [6.724, 0.079, 24.199], [3.226, 3.858, 22.808], [8.472, 2.743, 23.097], [8.167, 7.71, 20.839], [6.72, 3.859, 22.81], [3.225, 1.331, 22.617], [4.974, 9.429, 24.626], [2.051, 5.204, 17.837], [6.718, 6.582, 22.617], [2.65, 5.973, 15.934], [6.721, 9.11, 22.807], [3.21, 0.003, 16.96], [10.223, 6.58, 22.613], [8.472, 7.994, 23.097], [6.722, 5.327, 24.201], [4.584, 0.53, 18.448], [5.027, 2.727, 21.046], [7.814, 5.375, 15.789], [4.659, 5.296, 20.449], [7.215, 5.795, 20.696], [1.476, 4.18, 24.623], [3.225, 6.582, 22.615], [4.977, 1.372, 24.575], [10.383, 6.153, 15.246], [8.475, 6.619, 24.567], [9.67, 0.133, 18.971], [6.697, 1.785, 20.306], [10.224, 3.856, 22.808], [4.973, 7.991, 23.098], [1.475, 2.742, 23.096], [10.224, 5.328, 24.196], [8.684, 6.331, 17.197], [6.487, 8.918, 19.884], [3.794, 3.945, 18.319], [4.972, 2.741, 23.1], [6.722, 1.333, 22.615], [3.857, 8.284, 16.992], [1.639, 7.576, 13.535], [6.029, 1.801, 18.436], [1.356, 8.845, 16.276], [3.175, 1.549, 19.497], [8.543, 8.511, 15.488], [10.289, 7.191, 20.046], [1.503, 3.17, 15.938], [6.044, 5.158, 16.672], [6.813, 0.492, 15.403], [5.552, 8.377, 15.571], [5.661, 9.272, 18.115], [8.501, 3.527, 15.985], [1.858, 0.672, 14.908], [6.969, 9.258, 14.788], [7.782, 1.987, 14.17], [9.365, 2.143, 18.619], [2.565, 10.31, 20.751], [5.406, 5.11, 18.459], [1.335, 2.36, 14.166], [1.51, 5.908, 14.47], [0.426, 0.689, 17.145], [1.382, 4.269, 13.646], [0.53, 0.019, 20.222]]}, "structure_after_r2SCAN": {"cell_angstrom": [10.5, 10.5, 30.0], "elements": "O Si O Si O O O Si O O Si Si O O Si Si O Si O Si O O O O O O Si O O Si Si O Si O O O O O O O O O Si O Si Si Si Si O O O O O O O O Si Si O O O O Si Si O O Si O O O O Si O O Hf O Hf O O O O O O O Hf Hf O Hf O O O O O O O O O O O Hf O Hf O O O Hf Hf O Hf O Hf O O O O Hf O O O O O Hf Hf Hf O Hf O Hf O O O O O Hf Hf O Hf Hf Hf O Hf O Hf O Y O O O O O Y O O O O O O O Ta Y O Y Ta Ta Ta O O O", "tags": "100110101110011100010110001110011100100000011001011110001000101100111110121121111111111222122111222222212111222122212121222111112221211222211122111111111111111111111111", "positions_angstrom": [[6.276, 2.214, 12.652], [8.084, 5.656, 6.797], [2.458, 1.23, 7.994], [1.854, 1.997, 11.249], [4.056, 6.05, 10.099], [4.621, 7.228, 5.702], [2.393, 2.992, 10.084], [8.967, 0.831, 7.382], [3.849, 8.367, 12.172], [5.855, 8.073, 10.501], [4.309, 5.394, 11.552], [7.81, 8.662, 6.999], [7.625, 8.585, 8.632], [8.553, 6.213, 11.113], [2.545, 7.428, 12.218], [6.622, 9.22, 9.716], [8.011, 5.58, 8.426], [2.859, 3.557, 5.964], [8.404, 7.239, 6.47], [7.88, 5.186, 12.232], [5.014, 1.647, 7.44], [7.565, 5.699, 13.724], [8.958, 3.967, 12.625], [6.356, 9.006, 6.367], [0.539, 3.223, 8.162], [4.599, 8.04, 8.166], [5.925, 3.019, 11.331], [9.542, 4.098, 10.065], [5.48, 6.288, 12.254], [5.016, 5.669, 6.116], [3.93, 6.607, 8.592], [7.351, 10.15, 10.778], [1.219, 7.404, 9.383], [3.034, 5.861, 12.493], [9.648, 1.973, 6.433], [4.716, 5.544, 7.694], [1.461, 0.676, 10.425], [10.43, 6.488, 9.15], [6.643, 5.344, 6.032], [5.637, 10.237, 8.956], [2.336, 6.854, 8.35], [2.965, 3.714, 7.576], [6.07, 1.26, 8.587], [8.684, 1.757, 11.216], [5.422, 7.903, 12.037], [10.417, 3.417, 6.643], [4.815, 8.59, 6.636], [8.563, 0.168, 11.665], [9.85, 0.458, 8.676], [9.877, 9.89, 11.124], [8.331, 0.041, 13.239], [0.467, 2.625, 11.855], [1.651, 7.306, 10.923], [3.967, 4.629, 5.37], [7.546, 1.38, 7.94], [0.984, 8.976, 9.242], [1.617, 10.329, 16.224], [3.644, 0.997, 6.852], [3.87, 9.921, 6.421], [9.304, 4.615, 6.413], [4.496, 3.818, 11.546], [1.226, 3.705, 5.661], [9.11, 5.638, 9.663], [9.512, 3.126, 11.351], [8.76, 9.914, 6.594], [3.258, 1.998, 5.605], [0.265, 10.27, 9.825], [6.4, 8.709, 12.976], [5.912, 2.226, 9.899], [6.917, 4.322, 11.224], [2.615, 1.848, 12.64], [2.073, 2.758, 8.528], [6.37, 6.647, 19.0], [3.147, 9.007, 22.689], [10.162, 2.599, 16.729], [8.375, 2.582, 20.874], [1.395, 7.892, 22.974], [1.562, 7.863, 20.884], [9.51, 8.62, 18.33], [10.048, 2.022, 14.55], [9.093, 5.159, 20.185], [7.796, 10.411, 19.792], [3.203, 8.818, 19.085], [6.68, 4.093, 19.306], [3.297, 6.941, 20.169], [3.235, 3.388, 20.196], [4.976, 7.87, 20.908], [10.146, -0.021, 24.077], [8.394, 4.077, 24.503], [4.893, 4.076, 24.511], [3.783, 6.404, 18.159], [8.397, 1.271, 24.452], [1.397, 9.331, 24.501], [2.053, 5.233, 19.798], [1.31, 2.891, 20.829], [0.397, 3.888, 18.122], [10.145, 9.007, 22.688], [8.394, 9.329, 24.503], [4.895, 6.52, 24.454], [3.147, 5.227, 24.079], [10.142, 1.23, 22.493], [3.147, -0.024, 24.08], [1.392, 6.521, 24.446], [5.258, -0.002, 20.234], [1.391, 1.272, 24.45], [9.981, 7.66, 16.634], [10.008, 3.374, 20.013], [0.776, 6.658, 17.96], [6.645, -0.023, 24.08], [3.148, 3.757, 22.688], [8.394, 2.641, 22.977], [8.084, 7.618, 20.732], [6.641, 3.758, 22.69], [3.147, 1.23, 22.497], [4.896, 9.328, 24.507], [1.994, 5.113, 17.737], [6.64, 6.481, 22.498], [2.615, 5.926, 15.86], [6.643, 9.008, 22.687], [3.137, -0.08, 16.839], [10.145, 6.479, 22.493], [8.394, 7.892, 22.977], [6.644, 5.226, 24.081], [4.517, 0.442, 18.329], [4.956, 2.63, 20.927], [7.766, 5.303, 15.729], [4.608, 5.207, 20.332], [7.127, 5.704, 20.577], [1.398, 4.079, 24.503], [3.146, 6.48, 22.496], [4.899, 1.271, 24.456], [10.354, 6.094, 15.155], [8.396, 6.518, 24.447], [9.607, 0.035, 18.862], [6.625, 1.686, 20.186], [10.146, 3.755, 22.688], [4.895, 7.89, 22.978], [1.397, 2.641, 22.976], [10.146, 5.227, 24.076], [8.627, 6.26, 17.119], [6.415, 8.826, 19.774], [3.726, 3.852, 18.209], [4.894, 2.64, 22.98], [6.644, 1.232, 22.496], [3.8, 8.192, 16.894], [1.62, 7.621, 13.513], [5.958, 1.714, 18.315], [1.3, 8.739, 16.194], [3.095, 1.454, 19.381], [8.526, 8.493, 15.442], [10.214, 7.098, 19.962], [1.529, 3.036, 15.924], [5.981, 5.073, 16.558], [6.774, 0.461, 15.362], [5.544, 8.315, 15.501], [5.594, 9.192, 18.004], [8.458, 3.463, 15.918], [1.764, 0.546, 14.784], [6.95, 9.23, 14.75], [7.751, 1.958, 14.159], [9.305, 2.05, 18.513], [2.503, 10.211, 20.634], [5.334, 5.012, 18.344], [1.335, 2.306, 14.142], [1.498, 5.902, 14.389], [0.358, 0.584, 17.036], [1.409, 4.224, 13.643], [0.459, -0.062, 20.112]]}, "run_times": ["melt and quench of 2 cells with the learned potential PET-MAD, 64 runs (168 atoms): 2,266 to 6,217 s each on 4 vCPUs (AMD EPYC, Intel Xeon).", "r²SCAN relaxation, 128 runs (168 atoms): 132 to 744 s each on 16 vCPUs (AMD EPYC, Intel Xeon).", "HSE06 single point, 4 runs (168 atoms): 416 to 631 s each on 16 vCPUs (AMD EPYC)."]}